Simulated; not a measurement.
{"formula": "Y3Zn9Al2", "space_group": "Immm", "property": "relaxed structure and formation energy", "method": {"name": "r²SCAN", "program": "dft", "known_error": "On alloys and other crystals with few anions or none in our tests, it missed measured formation enthalpies by 0.05 eV per atom and volumes by 1.5% on average. Its competing phases and elements may have used any of our builds. Put on one zero, their energies agreed within 0.13 meV per atom in nine of ten, but about one magnetic run in fifty ended in another state."}, "notes": ["The hull is built from a list of measured and predicted phases of these elements, in the same method. Most of those were relaxed by a learned potential and then loosely by DFT, which in a few left the potential's cell as it was.", "In our tests the cohesive energies of 22 transition metals missed by 0.4 eV per atom on average, and a compound carries its elements' errors in proportion.", "The states at the Fermi level are averaged over about 0.1 eV.", "A label such as Y1 counts that element's sites, in the structure's order.", "The formation energy is relative to hcp Y (ferromagnetic in r²SCAN, unlike the real metal; the moments lower that metal by about 40 meV per Y atom), hcp Zn and fcc Al.", "Our list of phases has no other structure of this formula, so none was compared."], "values": {"formation_energy_eV_per_atom": -0.407, "energy_above_hull_meV_per_atom": 8, "cohesive_energy_eV_per_atom": 2.75, "band_gap_eV": 0.0, "states_at_fermi_level_per_eV_per_atom": 0.38, "unenhanced_sommerfeld_coefficient_mJ_per_K2_per_mol_of_atoms": 0.9, "density_g_per_cm3": 6.09, "volume_Å3_per_atom": 17.72, "magnetic_order": "none", "dimensions_of_bonding": 3, "is_polar": false, "nearest_neighbours_Å": {"Zn–Zn": 2.51, "Zn–Al": 2.55, "Y–Zn": 3.01}, "neighbours": {"Y1": "12 Zn (4 at 3.13 and 8 at 3.19 Å) and 4 Al at 3.50 Å", "Y2": "14 Zn at 3.01 to 3.44 Å and 2 Al at 3.14 Å", "Zn1": "4 Zn at 2.72 Å, 4 Al at 2.82 Å and 4 Y at 3.29 Å [cuboctahedron]", "Zn2": "4 Zn (2 at 2.51, 1 at 2.64 and 1 at 2.72 Å), 2 Al at 2.75 Å and 4 Y (2 at 3.06, 1 at 3.13 and 1 at 3.28 Å)", "Zn3": "4 Zn (2 at 2.51, 1 at 2.52 and 1 at 2.64 Å), 1 Al at 2.55 Å and 5 Y (2 at 3.01, 2 at 3.19 and 1 at 3.44 Å)", "Al": "8 Zn (2 at 2.55, 4 at 2.75 and 2 at 2.82 Å) and 4 Y (2 at 3.14 and 2 at 3.50 Å)"}, "shortest_distances_of_other_pairs_Å": {"Al–Al": 3.74, "Y–Y": 3.77}, "lowest_mixture_of_other_formulas": [{"formula": "Y3Zn11", "space_group": "Immm", "share_of_atoms": 0.5, "formation_energy_eV_per_atom": -0.381, "structure_is_from": "the Materials Project"}, {"formula": "YZn2Al2", "space_group": "I4/mmm", "share_of_atoms": 0.357, "formation_energy_eV_per_atom": -0.467, "structure_is_by_analogy": true}, {"formula": "YZn3", "space_group": "Pnma", "share_of_atoms": 0.143, "formation_energy_eV_per_atom": -0.407, "structure_is_from": "the Materials Project"}], "energy_above_that_mixture_meV_per_atom": 8}, "structure": {"cell": {"a": 4.223, "b": 9.328, "c": 12.593}, "sites": [["Y", "2a", 0, 0, 0], ["Y", "4i", 0, 0, 0.2997], ["Zn", "2d", 0.5, 0, 0.5], ["Zn", "8l", 0, 0.2773, 0.1393], ["Zn", "8l", 0, 0.3651, 0.3384], ["Al", "4h", 0, 0.2003, 0.5]], "relaxed_in": "r²SCAN", "before_relaxation": {"source": "a calculated one from the Alexandria database", "space_group": "Immm", "cell": {"a": 4.334, "b": 9.192, "c": 12.776}, "sites": [["Y", "2a", 0, 0, 0], ["Y", "4i", 0, 0, 0.2955], ["Zn", "2d", 0.5, 0, 0.5], ["Zn", "8l", 0, 0.2788, 0.1398], ["Zn", "8l", 0, 0.3638, 0.3408], ["Al", "4h", 0, 0.1924, 0.5]]}}, "notes_on_the_results": {"notes": ["DFT reaches this structure both by itself and after a learned potential has taken the relaxation's first steps. No distortion of lower symmetry was looked for, except any that an order of spins or orbitals brings, so the crystal may be unstable against one.", "The relaxed crystal is itself among the listed phases, one from Alexandria.", "No lower state came from starting with parallel spins."]}, "run_times": {"relaxation_and_ground_state": ["The learned potential PET-MAD, first guess at the structure, which DFT may not use (14 atoms): 14 s on 4 vCPUs (AMD EPYC).", "r²SCAN single point, 5 runs (14 atoms): from 13 s (135 k-points, light settings) to 22 s (135 k-points, spin-polarised, light settings) on 4 vCPUs (AMD EPYC), summing to 85 s.", "r²SCAN single point (14 atoms, 400 k-points): 10 s on 16 vCPUs (AMD EPYC).", "r²SCAN relaxation, 2 runs (14 atoms, 5 steps): 9 s (72 k-points) and 12 s (160 k-points) on 16 vCPUs (AMD EPYC).", "r²SCAN single point with band energies (14 atoms, 288 k-points, bands at 166 k-points): 16 s on 16 vCPUs (AMD EPYC).", "Together these used 19 vCPU-minutes."]}}